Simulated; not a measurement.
{"formula": "Pd2PtBi2", "space_group": "R-3m", "property": "orbital make-up of the electronic states", "method": {"name": "r²SCAN, with Löwdin's projections of the states", "program": "our DFT code", "known_error": "In our tests on 61 crystals, our DFT code and VASP agreed within 0.05 eV on a centre and 1 point on a share nine times in ten, but another choice of orbitals often changes a share by 10 to 60% of itself, and typically moves a centre by 0.1 eV, or by 0.3 for an early metal's d and 0.7 for a metal's p."}, "notes": ["Our DFT code projects the states on free atoms' orbitals, made orthogonal by Löwdin's method, and our own script averages over energy, so counts and shares are approximate.", "A shell's centre is the mean energy of the middle 80% of its filled states, over all its element's atoms, and its marks are the means around their 10% and 90% points. Its count includes its share of the bonds, so a formally empty shell has one too.", "Energies are from the Fermi level, and states are counted down to −12 eV, or −17 for Bi 6s and Bi 6p. A shell may have gaps between its marks, so its centre is a mean and needn't be a level. Weight in a distant band can pull a mark far out, and the centre too.", "Densities of states are of both spins, and are converged to about 5%, except beside narrow peaks and in dips. Those at the Fermi level are averaged over about 0.1 eV, so beside a steep edge they take in its tail.", "The rest of the states lies in shells that aren't named, such as most elements' outer s, or in no orbital, as between the atoms. Most metals' empty p shells aren't projected on, so their neighbours' counts and shares take in part of that weight.", "These states are calculated without spin–orbit coupling, which would split Bi 6p and Pt 5d."], "structure": {"cell": {"a": 4.191, "c": 20.957}, "sites": [["Pd", "6c", 0, 0, 0.1356], ["Pt", "3a", 0, 0, 0], ["Bi", "6c", 0, 0, 0.4061]], "relaxed_in": "r²SCAN", "starting_structure": "a calculated one from the Alexandria database"}, "values": {"filled_shells": {"Pd 4d": {"electrons_per_atom": 9.4, "centre_eV": -2.81, "lower_mark_eV": -4.5, "upper_mark_eV": -1.3}, "Pt 5d": {"electrons_per_atom": 9.1, "centre_eV": -3.19, "lower_mark_eV": -4.8, "upper_mark_eV": -1.4}, "Bi 6s": {"electrons_per_atom": 1.8, "centre_eV": -11.08, "lower_mark_eV": -12.2, "upper_mark_eV": -4.2}, "Bi 6p": {"electrons_per_atom": 3.0, "centre_eV": -3.57, "lower_mark_eV": -5.7, "upper_mark_eV": -0.6}}, "states_at_the_fermi_level_per_eV_per_atom": 0.42, "mean_states_per_eV_per_atom_in_ranges_from_the_fermi_level": {"−1.5 to 0 eV": 0.63, "−0.3 to 0 eV": 0.44, "0 to 0.3 eV": 0.42, "0 to 1.5 eV": 0.38}, "shares_at_the_fermi_level_percent": {"Bi 6p": 43, "Pd 4d": 27, "Pt 5d": 13, "Bi 6s": 6, "the rest": 12}, "states_at_the_fermi_level_per_eV_per_atom_of_its_element": {"Pd 4d": 0.28, "Pt 5d": 0.27, "Bi 6s": 0.061, "Bi 6p": 0.45}}, "ground_state": {"method": "r²SCAN", "program": "our DFT code", "energy_above_hull_meV_per_atom": 63, "magnetic_order": "none"}, "notes_on_the_results": {"notes": ["Within 1.5 eV of the Fermi level the density of states, per eV and atom and averaged over about 0.1 eV, is highest (1.15) at the lower end of that range. Within 1.5 eV of the Fermi level it is lowest (0.35) at +0.70 eV.", "The remaining notes are on the crystal's structure and ground state.", "The crystal's relaxation began in space group C2/m with 5 atoms in the primitive cell, and ended within 0.03 Å of the higher symmetry of space group R-3m."]}, "run_times": {"this_property": ["Our DFT code, r²SCAN single point with density of states (5 atoms, 500 k-points, 3,610-point k-mesh for the density of states): 23 s on 16 vCPUs (AMD EPYC)."]}}